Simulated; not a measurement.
{"material": "ZrOs2", "space_group": "P6_3/mmc (194)", "method": "Plane-wave PAW DFT in our DFT code, on a perfect, fully ordered crystal, which may really be disordered, or stable only at another pressure or temperature. The main method, r²SCAN, relaxed it at 0 K within its space group, and searched its primitive cell for a lower electronic or magnetic state. Its Fermi surface is in r²SCAN, PBEsol, LAK (the meta-GGA of Lebeda, Aschebrock and Kümmel), HSE06 and r²SCAN with spin–orbit coupling, all from that structure and any moments, with no further search. Spin–orbit coupling is left out unless it's named. The interpolated bands were cut into sheets at a row of energies, for a thermal mean at 295 K, and Chambers's formula was summed over the electrons' semiclassical orbits on them, without magnetic breakdown. Except in any section on phonons, the scattering isn't calculated. Every state is assumed to have either the same mean free path λ or the same relaxation time, whose size then cancels from the weak-field Hall coefficient. In r²SCAN, PBEsol, LAK, HSE06 and r²SCAN with spin–orbit coupling the sheets are the program's coarser ones, since the run with the usual ones failed. The Hall tensors for assumed scattering in r²SCAN, PBEsol, LAK, HSE06 and r²SCAN with spin–orbit coupling, at 295 K, and any bands' parts of them, come instead from further runs, in which our own code summed the weak-field limit of Chambers's formula over the sheets' triangles, with no orbits. Those sheets were cut at the usual accuracy, though in PBEsol, LAK and HSE06 without the program's optional refinement.", "definitions": "The Hall tensor R is that of E = (R B) × J, and is negative for electrons. Its mean is a third of its trace. The Hall density is 1/|eR|, from that mean, and counts the carriers only for a single round pocket. ρλ is the resistivity times an equal path, and its mean is that of the mean conductivity. The Hall mobility is the size of the mean R over the mean resistivity, so in an anisotropic metal it mixes directions. It's left out where the anisotropy is extreme, or puts it above the mobility for every choice of axes. The ballistic conductance is per area of the named plane. x lies along a, y in the plane of a and b, and z at right angles to both.", "tests": "Our tests, as shares of a Hall tensor's largest component (or of 0.5e-10 m³/C, if that is more), for assumed scattering: in the main method, finer meshes and sheets moved about 4,000 metals' tensors at 0 K by a median 0.3%, about one in 100 by over 10%, and the worst by 56%. Our own sum over the triangles stands in for the orbits where the usual sheets failed, where ρλ differs over tenfold between directions, or where the tensors at 0 and 295 K lie very far apart. In PBEsol, VASP with BoltzTraP2 repeated 131 cells of up to 8 atoms within a median 2.5% for equal paths and 5% for equal times, though a tenth were over about 20% off, and the worst 73%. The finer settings moved the mean transverse magnetoresistance at 100 T nm by a median 0.3% of itself and up to 20%, where it's over 0.001%. HSE06's k-mesh is twice as coarse as the others', and neither it nor the phonons' meshes were tested.", "lab_check": "Our Hall coefficients missed their lab check, which was fixed beforehand for equal paths. In 15 nonmagnetic compounds at room temperature, two of them silicides and none an aluminide, the main method's differed from the measured ones by a median 59%, with one sign wrong, and 5 of 14 elements' signs were wrong too. For equal times the compounds' differed by 57%, with no sign wrong. With the phonons' own scattering they differed by 39%, with no sign wrong, in the 14 that gave a value. Most of the measurements are of films or were read off figures, and three doubtful ones were left out. Other studies of three of our worst misses, which we looked for only afterwards, differ from those used by up to tenfold and lie nearer to ours, so these figures may overstate our errors up to twofold.", "series": ["Crystals in P6_3/mmc with 2+6 Os and 4 X in the primitive cell: Hall coefficients", "Crystals in P6_3/mmc with 4 Zr and 2+6 X in the primitive cell: Hall coefficients"], "doubts": ["Some of these results are doubtful; see the notes after them."], "with_the_phonons'_scattering": "Its phonons weren't calculated, so its stability is unchecked too.", "Hall_coefficient_at_295_K_for_assumed_scattering_1e-10_m3_C": {"r²SCAN": {"equal_mean_free_paths": {"field along a": 0.21, "field along c": -3.96, "mean": -1.18}, "equal_relaxation_times": {"field along a": 2.47, "field along c": -6.71, "mean": -0.593}}, "PBEsol": {"equal_mean_free_paths": {"field along a": 0.224, "field along c": -3.5, "mean": -1.02}, "equal_relaxation_times": {"field along a": 2.38, "field along c": -5.91, "mean": -0.38}}, "LAK": {"equal_mean_free_paths": {"field along a": -0.013, "field along c": -3.56, "mean": -1.19}, "equal_relaxation_times": {"field along a": 3.03, "field along c": -5.67, "mean": 0.133}}, "HSE06": {"equal_mean_free_paths": {"field along a": -0.04, "field along c": -4.78, "mean": -1.62}, "equal_relaxation_times": {"field along a": 3.77, "field along c": -7.01, "mean": 0.179}}, "r²SCAN with spin–orbit coupling": {"equal_mean_free_paths": {"field along a": -2.06, "field along c": -1.5, "mean": -1.88}, "equal_relaxation_times": {"field along a": 0.923, "field along c": -4.28, "mean": -0.812}}}, "its_mean_for_equal_paths": {"sign": "All 5 methods with a value have it negative, though they share that assumption.", "range_across_methods_1e-10_m3_C": 0.86, "as_percent_of_their_mean_size": 62.0, "equal_times_give_the_opposite_sign_in": ["LAK", "HSE06"]}, "from_that_mean": {"r²SCAN": {"sign": "as of electrons", "Hall_density_1e22_per_cm3": 5.28, "Hall_density_per_atom": 0.884, "Hall_mobility_for_each_nm_of_path_cm2_V_s": 0.741}, "PBEsol": {"sign": "as of electrons", "Hall_density_1e22_per_cm3": 6.13, "Hall_density_per_atom": 1.03, "Hall_mobility_for_each_nm_of_path_cm2_V_s": 0.637}, "r²SCAN with spin–orbit coupling": {"sign": "as of electrons", "Hall_density_1e22_per_cm3": 3.33, "Hall_density_per_atom": 0.557, "Hall_mobility_for_each_nm_of_path_cm2_V_s": 0.942}}, "by_band_in_r²SCAN_for_equal_paths": {"about": "The bands near the Fermi level, upwards in energy, but for those with next to no part. Two that a screw axis sticks together on a face of the zone count as one.", "bands": [{"percent_of_the_conductivity": 1.4, "part_of_the_mean_Hall_coefficient_1e-10_m3_C": 0.38}, {"percent_of_the_conductivity": 43.1, "part_of_the_mean_Hall_coefficient_1e-10_m3_C": 4.38}, {"percent_of_the_conductivity": 55.5, "part_of_the_mean_Hall_coefficient_1e-10_m3_C": -5.94}]}, "magnetoresistance": {"about": "The rise of the resistivity in a field, in % and to no finer than 0.001, for equal paths. It depends only on the field times the path. A mean is over fields and currents along x, y and z. These values have no lab check.", "transverse_mean": {"r²SCAN": {"100 T nm": 2.7, "1000 T nm": 73.0}, "PBEsol": {"100 T nm": 2.8, "1000 T nm": 75.0}, "LAK": {"100 T nm": 2.4, "1000 T nm": 70.0}, "HSE06": {"100 T nm": 2.5, "1000 T nm": 71.0}, "r²SCAN with spin–orbit coupling": {"100 T nm": 2.1, "1000 T nm": 60.0}}, "longitudinal_mean": {"r²SCAN": {"100 T nm": 1.4, "1000 T nm": 28.0}, "PBEsol": {"100 T nm": 1.4, "1000 T nm": 29.0}, "LAK": {"100 T nm": 1.3, "1000 T nm": 30.0}, "HSE06": {"100 T nm": 1.4, "1000 T nm": 30.0}, "r²SCAN with spin–orbit coupling": {"100 T nm": 0.94, "1000 T nm": 23.0}}, "in_r²SCAN_at_100_T_nm": {"field along x": {"current along x": 1.7, "current along y": 3.7, "current along z": 2.5}, "field along y": {"current along x": 3.7, "current along y": 1.8, "current along z": 2.5}, "field along z": {"current along x": 1.8, "current along y": 1.8, "current along z": 0.73}}}, "Fermi_surface": {"r²SCAN": {"rho_lambda_1e-16_ohm_m2": {"along a": 20.1, "along c": 11.3, "mean": 15.9}, "mean_speed_1e5_m_s": 2.95, "ballistic_conductance_1e15_S_m2": {"(0001)": 0.573, "(10-10)": 0.395, "(11-20)": 0.402, "(10-11)": 0.454}}, "PBEsol": {"rho_lambda_1e-16_ohm_m2": {"along a": 20.1, "along c": 11.4, "mean": 16.0}, "mean_speed_1e5_m_s": 2.85, "ballistic_conductance_1e15_S_m2": {"(0001)": 0.57, "(10-10)": 0.397, "(11-20)": 0.403, "(10-11)": 0.453}}, "LAK": {"rho_lambda_1e-16_ohm_m2": {"along a": 20.2, "along c": 11.0, "mean": 15.8}, "mean_speed_1e5_m_s": 2.95, "ballistic_conductance_1e15_S_m2": {"(0001)": 0.583, "(10-10)": 0.397, "(11-20)": 0.402, "(10-11)": 0.458}}, "HSE06": {"rho_lambda_1e-16_ohm_m2": {"along a": 21.1, "along c": 11.7, "mean": 16.7}, "mean_speed_1e5_m_s": 3.27, "ballistic_conductance_1e15_S_m2": {"(0001)": 0.547, "(10-10)": 0.376, "(11-20)": 0.381, "(10-11)": 0.434}}, "r²SCAN with spin–orbit coupling": {"rho_lambda_1e-16_ohm_m2": {"along a": 26.3, "along c": 13.4, "mean": 19.9}, "mean_speed_1e5_m_s": 2.36, "ballistic_conductance_1e15_S_m2": {"(0001)": 0.458, "(10-10)": 0.299, "(11-20)": 0.302, "(10-11)": 0.367}}}, "at_0_K": {"Hall_coefficient_1e-10_m3_C": {"r²SCAN": {"equal_mean_free_paths": {"field along a": -0.705, "field along c": -5.89, "mean": -2.43}, "equal_relaxation_times": {"field along a": 2.13, "field along c": -8.57, "mean": -1.44}}}, "largest_change_of_a_component_with_finer_meshes_and_sheets_in_r²SCAN": {"equal_mean_free_paths": {"1e-10_m3_C": 0.016, "percent_of_the_largest_component": 0.3}, "equal_relaxation_times": {"1e-10_m3_C": 0.005, "percent_of_the_largest_component": 0.1}}}, "copper_calculated_likewise": {"Hall_coefficient_at_295_K_1e-10_m3_C": {"with_the_phonons'_scattering": {"r²SCAN": -0.399, "PBEsol": -0.389, "RPBE": -0.477}, "equal_mean_free_paths": {"r²SCAN": -0.357, "PBEsol": -0.358, "LAK": -0.35, "HSE06": -0.375}, "equal_relaxation_times": {"r²SCAN": -0.452, "PBEsol": -0.453, "LAK": -0.444, "HSE06": -0.472}}, "transverse_magnetoresistance_at_100_T_nm_percent": {"r²SCAN": 0.027, "PBEsol": 0.027, "LAK": 0.027, "HSE06": 0.028}}, "structure_in_r²SCAN": {"conventional_cell": {"lengths_A": [5.1991, 5.1991, 8.5796], "angles_deg": [90.0, 90.0, 120.0]}, "primitive_vectors_A": [[5.1991, 0.0, 0.0], [-2.5996, 4.5026, 0.0], [0.0, 0.0, 8.5796]], "fractional_sites": [["Zr", 0.3333, 0.6667, 0.0672], ["Zr", 0.6667, 0.3333, 0.5672], ["Zr", 0.6667, 0.3333, 0.9328], ["Zr", 0.3333, 0.6667, 0.4328], ["Os", 0.0, 0.0, 0.0], ["Os", 0.0, 0.0, 0.5], ["Os", 0.8276, 0.6551, 0.25], ["Os", 0.3449, 0.1724, 0.25], ["Os", 0.8276, 0.1724, 0.25], ["Os", 0.1724, 0.3449, 0.75], ["Os", 0.6551, 0.8276, 0.75], ["Os", 0.1724, 0.8276, 0.75]]}, "notes_on_the_results": {"doubts": ["In HSE06 the program warned of a possible lower state, with a gap or unpaired spins, though true metals can get that warning too. None was searched for.", "In r²SCAN its bands' parts of the mean Hall coefficient for equal paths nearly cancel, so unequal scattering could change even its sign.", "In r²SCAN with spin–orbit coupling the Hall tensor's terms change sharply with energy, which our row of energies may not resolve, so at 295 K it may be 10% off or more."]}, "run_times": ["r²SCAN relaxation of the crystal, with a search for lower electronic states, in our DFT code (12 atoms): 84 s on 32 vCPUs (AMD EPYC).", "r²SCAN Fermi sheets at 295 K, with their orbits in a magnetic field, in our DFT code, in which at least one calculation stopped for want of memory: 110 s on 16 vCPUs (Intel Xeon).", "r²SCAN Fermi sheets at 295 K, with their orbits in a magnetic field, in our DFT code (12 atoms): 111 s on 16 vCPUs (Intel Xeon).", "r²SCAN Fermi sheets at 0 K, with their orbits in a magnetic field, in our DFT code, 2 runs (12 atoms): 32 to 148 s each on 16 vCPUs (AMD EPYC, Intel Xeon).", "PBEsol Fermi sheets at 295 K, with their orbits in a magnetic field, in our DFT code, in which at least one calculation stopped for want of memory: 50 s on 16 vCPUs (AMD EPYC).", "PBEsol Fermi sheets at 295 K, with their orbits in a magnetic field, in our DFT code (12 atoms): 53 s on 16 vCPUs (AMD EPYC).", "LAK Fermi sheets at 295 K, with their orbits in a magnetic field, in our DFT code, in which at least one calculation stopped for want of memory: 136 s on 16 vCPUs (Intel Xeon).", "LAK Fermi sheets at 295 K, with their orbits in a magnetic field, in our DFT code (12 atoms): 51 s on 16 vCPUs (AMD EPYC).", "HSE06 Fermi sheets at 295 K, with their orbits in a magnetic field, in our DFT code, in which at least one calculation stopped for want of memory: 392 s on 16 vCPUs (Intel Xeon).", "HSE06 Fermi sheets at 295 K, with their orbits in a magnetic field, in our DFT code (12 atoms): 55 s on 16 vCPUs (AMD EPYC).", "r²SCAN with spin–orbit coupling Fermi sheets at 295 K, with their orbits in a magnetic field, in our DFT code, in which at least one calculation stopped for want of memory: 544 s on 16 vCPUs (Intel Xeon).", "r²SCAN with spin–orbit coupling Fermi sheets at 295 K, with their orbits in a magnetic field, in our DFT code (12 atoms): 459 s on 16 vCPUs (Intel Xeon).", "r²SCAN Fermi sheets at 295 K, for the sum over their triangles, in our DFT code (12 atoms): 409 s on 16 vCPUs (Intel Xeon).", "PBEsol Fermi sheets at 295 K, for the sum over their triangles, in our DFT code (12 atoms): 62 s on 16 vCPUs (AMD EPYC).", "LAK Fermi sheets at 295 K, for the sum over their triangles, in our DFT code (12 atoms): 290 s on 16 vCPUs (Intel Xeon).", "HSE06 Fermi sheets at 295 K, for the sum over their triangles, in our DFT code (12 atoms): 95 s on 16 vCPUs (AMD EPYC).", "r²SCAN with spin–orbit coupling Fermi sheets at 295 K, for the sum over their triangles, in our DFT code, in which at least one calculation stopped for want of memory, 2 runs: 111 to 131 s each on 16 vCPUs (AMD EPYC, Intel Xeon).", "r²SCAN with spin–orbit coupling Fermi sheets at 295 K, for the sum over their triangles, in our DFT code, 2 runs (12 atoms): 125 to 559 s each on 32 vCPUs (AMD EPYC, Intel Xeon)."]}